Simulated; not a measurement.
{"material": "amorphous Al₇₅Ge₂₀Zr₅ oxide", "nominal_atomic_percent": {"Al": 28.57, "Ge": 7.62, "O": 61.9, "Zr": 1.9}, "how_its_cells_were_made": "The learned potential PET-MAD-S 1.6 cooled 6 melts of about 98 atoms (starting temperature 3100 to 3600 K) at 68 to 80 K/ps, with its pressure corrected to DFT's, to 45% of their starting temperature, and then to 300 K in a few ps. VASP, in r²SCAN+rVV10 without spin, then relaxed each glass's atoms and volume at 0 K. Springs kept the hot anions from pairing. So fast a quench leaves more disorder than a real glass has, and the composition may really crystallise or unmix.", "cell": "Number 1 of 6. One cell's values scatter about the glass's.", "atoms_in_the_cell": {"Al": 28, "Ge": 8, "O": 62, "Zr": 2}, "structure": {"method": "A learned potential's quench, last relaxed in r²SCAN+rVV10 by our DFT code.", "cubic_cell_side_angstrom": 10.41, "positions_angstrom": {"Al": [[0.24, 5.0, 1.11], [6.66, 9.21, 0.71], [2.37, 4.6, 8.07], [4.39, 3.9, 6.32], [3.58, 5.92, 5.04], [0.55, 10.12, 7.52], [5.88, 10.21, 8.19], [3.22, 9.12, 6.71], [9.53, 7.74, 0.97], [3.74, 1.66, 1.1], [2.79, 6.57, 10.36], [0.3, 2.56, 9.37], [5.58, 7.52, 2.99], [7.06, 9.24, 5.39], [9.34, 8.31, 4.27], [1.46, 2.45, 6.31], [8.59, 8.47, 8.87], [0.67, 2.34, 2.67], [8.96, 3.81, 5.85], [4.07, 9.38, 0.57], [6.54, 3.22, 0.6], [8.79, 6.45, 6.48], [0.78, 5.39, 5.59], [4.62, 1.17, 6.03], [5.67, 0.19, 3.15], [0.78, 7.47, 8.21], [7.92, 1.63, 2.17], [9.72, 0.89, 4.68]], "Ge": [[6.99, 2.2, 5.11], [1.02, 0.19, 0.23], [1.64, 9.53, 4.13], [3.23, 2.64, 3.94], [7.81, 1.46, 8.99], [5.34, 7.06, 6.99], [5.09, 5.11, 9.38], [2.31, 6.92, 2.84]], "O": [[6.21, 8.6, 6.95], [5.35, 8.24, 1.43], [8.04, 6.94, 8.12], [3.77, 7.51, 6.24], [2.78, 0.43, 0.17], [0.27, 3.76, 6.11], [4.47, 0.23, 1.85], [3.26, 2.38, 6.29], [1.86, 8.9, 7.76], [2.56, 5.03, 6.36], [0.53, 0.87, 6.21], [9.87, 8.82, 7.77], [1.55, 2.6, 4.41], [4.3, 10.36, 7.34], [9.07, 2.6, 8.66], [4.04, 5.42, 0.29], [2.04, 6.16, 8.83], [2.89, 9.91, 5.23], [5.28, 6.71, 8.68], [0.11, 4.31, 9.92], [9.36, 1.85, 3.16], [7.62, 3.88, 4.65], [0.51, 1.85, 0.77], [2.65, 2.48, 2.24], [5.88, 8.98, 4.01], [10.07, 7.12, 9.63], [1.56, 3.04, 8.18], [5.47, 9.68, 9.84], [0.11, 4.07, 2.52], [6.74, 4.55, 9.79], [4.91, 2.76, 0.54], [8.1, 7.68, 5.42], [7.52, 3.57, 1.98], [9.46, 5.53, 4.91], [6.2, 1.58, 8.4], [7.79, 10.1, 8.61], [5.68, 2.74, 6.14], [7.15, 10.34, 1.94], [8.65, 1.98, 5.79], [0.52, 8.5, 4.98], [4.02, 6.72, 3.42], [9.05, 5.79, 1.0], [8.61, 9.92, 4.61], [7.67, 1.84, 0.32], [4.35, 1.29, 4.21], [8.41, 4.78, 7.22], [2.92, 8.23, 0.08], [8.02, 8.3, 0.15], [0.53, 0.71, 8.99], [6.82, 6.33, 3.06], [0.17, 6.42, 6.94], [1.84, 6.09, 4.3], [0.73, 0.42, 3.46], [2.23, 8.64, 2.71], [6.68, 1.64, 3.48], [6.36, 0.46, 5.78], [0.09, 9.28, 0.74], [4.17, 4.21, 8.17], [9.49, 7.54, 2.73], [5.25, 5.6, 5.99], [1.67, 6.14, 1.37], [3.99, 4.15, 4.45]], "Zr": [[8.74, 5.31, 9.2], [8.3, 5.14, 3.06]]}}, "density": {"method": "The volume that VASP's r²SCAN+rVV10 gave after the learned potential's quench.", "known_error": "It was 4% from the measured density (root mean square) in 45 oxide glasses and dense films.", "g_per_cm3": 3.7}, "thermal_conductivity": {"method": "Calculated by the harmonic theory of Allen and Feldman, in r²SCAN+rVV10 without spin, by our plane-wave PAW DFT code. That relaxed the cell's atoms again at its volume, to 0.003 eV/Å, and found its force constants by perturbation theory, at 500 eV and Γ. They were interpolated to 4×4×4 wavevectors, with the long-ranged forces of the Born charges. A mode's diffusivity sums its couplings to the others by the heat flux, and we gave that sum's delta function a Gaussian's standard deviation of 1.4 meV, which is four spacings of the lower half of the modes. The modes have Bose–Einstein statistics, and the structure is frozen at every temperature. Anharmonicity, the long free paths of sound waves, any electrons' heat and a film's interfaces are left out.", "known_error": "It usually reads low, and it failed its check on films. For about 55 bulk oxide glasses at room temperature, it gave a median 0.8 of the measured value, and 0.65 to 1.1 for eight in ten. About a quarter of those were measured as diffusivities, which we multiplied by our own heat capacities. For 19 oxide and nitride films the median was 0.8 too, but that range was 0.5 to 1.6, and it predicted the changes between one laboratory's films no better than assuming none. In–Zn and In–Ga–Zn oxides read 0.45 to 0.75, and no oxide of Hf or Zr could be checked. Other temperatures are nearly unchecked, and the cold values can be much lower still, as Si₃N₄'s was at 100 K.", "at_300_k_w_per_m_k": 1.14, "along_x_y_and_z_at_300_k_w_per_m_k": [1.08, 1.24, 1.1], "by_temperature_w_per_m_k": {"100 K": 0.467, "150 K": 0.713, "200 K": 0.9, "250 K": 1.04, "300 K": 1.14, "400 K": 1.27, "500 K": 1.35, "600 K": 1.4}}, "dielectric_response": {"method": "Perturbation theory in r²SCAN+rVV10 by our DFT code, on a shifted 2×2×2 mesh, with the ions' part from the harmonic modes at Γ. One soft mode can dominate that part in a cell.", "known_error": "These weren't themselves checked against measurements. In 356 oxide cells both constants were a median 2% above those of a method in VASP, whose static constant erred by about 25% against measured oxides. That one was 1.6 to 1.8 times too high for five of nine films with much La or Zr, and only 0.4 to 0.6 of the four highest measured constants, those of Nb₂O₅, SrTa₂O₆, LaLuO₃ and a bismuth borate.", "electronic_dielectric_constant": 3.03, "static_dielectric_constant": 9.46, "mean_born_charges_e": {"Al": 2.84, "Ge": 3.29, "O": -1.86, "Zr": 4.75}}, "run_times": ["r²SCAN+rVV10 relaxation, perturbation theory with a field and Allen–Feldman sums in our DFT code (100 atoms): 385 s on 16 vCPUs (AMD EPYC)."]}